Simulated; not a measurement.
{"formula": "Rb4NbO4", "space_group": "I-4", "property": "band gap", "method": {"name": "HSE06, without phonons or spin–orbit coupling", "program": "dft", "known_error": "In our tests HSE06 left no gap in two magnets that are measured to have one of about 1 eV or more."}, "notes": ["The calculation keeps the crystal's symmetry, so it could miss a gap that needs orbitals or charges to order, or atoms to pair.", "The remaining notes are on the crystal's structure and ground state.", "Without a U, r²SCAN+rVV10 can turn an insulating oxide or halide with moments into a metal."], "caution": "The crystal's structure or ground state is in some doubt; see the notes after the results.", "values": {"band_gap_eV": 0.0}, "structure": {"cell": {"a": 9.432, "c": 5.95}, "sites": [["Rb", "8g", 0.1228, 0.267, 0.4612], ["Nb", "2a", 0, 0, 0], ["O", "8g", 0.0789, 0.8597, 0.1808]], "relaxed_in": "r²SCAN+rVV10", "starting_structure": "a calculated one, made by putting other elements into a structure from the Materials Project or the Crystallography Open Database and relaxing it with the learned potential PET-OMat"}, "ground_state": {"method": "r²SCAN+rVV10", "program": "dft", "energy_above_hull_meV_per_atom": 91, "band_gap_eV": 0.0, "magnetic_order": "ferromagnetic", "kind_of_order_is_decided_in_this_method": false}, "notes_on_the_results": {"notes": ["It isn't counted as a half-metal in HSE06: the majority spin has a gap of 0.59 eV, but the Fermi level lies at or beyond its lower edge.", "The remaining notes are on the crystal's structure and ground state.", "The magnetic order is undecided, since no order with opposed spins was tried. DFT often gives a metal weak moments that the real one lacks, so this one's may not be real."]}, "run_times": {"this_property": ["HSE06 single point with band energies (9 atoms, 81 k-points, bands at 5 k-points, spin-polarised): 93 s on 16 vCPUs (Intel Xeon).", "PBEsol+U single point (9 atoms, 3×3×3 k-mesh, spin-polarised): 9 s on 4 vCPUs (Intel Xeon).", "HSE06 single point (9 atoms, 81 k-points, spin-polarised): 60 s on 16 vCPUs (Intel Xeon).", "Together these used 41 vCPU-minutes."]}}